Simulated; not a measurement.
{"formula": "Na2ZnU2(C2O4)6·4H2O", "space_group": "P-1", "property": "effective masses", "method": {"name": "r²SCAN+U without spin–orbit coupling or phonons, as the bare bands' conductivity masses, averaged over each edge's carriers at 300 K", "program": "The DFT code and BoltzTraP2 26.3.1"}, "notes": ["A carrier's mass is the harmonic mean over directions.", "The distance to the next band is the least at one k-point, among the states within 0.1 eV of the edge.", "The moments are held in their order, which a real crystal may have lost at 300 K. Another order, even of nearly the same energy, can halve or double a heavy mass.", "Values are capped at 50 mₑ. A heavier mass is only rough, and the interpolation's noise can make it far too light.", "These masses can depend strongly on the U, and with the same U two codes differed by a quarter in one of our tests. Real carriers in such a crystal may hop as small polarons, which are left out.", "In reality an actinide's 5f bands are much changed by spin–orbit coupling and by correlation, which are left out, so the figures for any edge that is made of them are only a rough guide.", "Coordinates of k are in the reciprocal axes of the conventional cell.", "The remaining notes are on the crystal's structure and ground state.", "The ground state's moments on uranium are the spins alone, without the orbital moments that spin–orbit coupling brings. The real moments on uranium, and their order, may be quite different, or they may vanish.", "In our tests on UO₂, CeO₂ and CeF₃, the gap in r²SCAN+U was about 1 to 3 eV too narrow (against the measured gaps in Chen and Kaltsoyannis, J. Phys. Chem. C 126, 11426, 2022; Lukens et al., Chemical Science, 2023; and Itoh et al., Journal of Luminescence, 2009).", "With spin–orbit coupling a gap in r²SCAN+U is usually too narrow, so it needn't be nearer the real one than the gap without.", "r²SCAN+U can choose the wrong magnetic order, or give one to a crystal that really has none."], "caution": "Some of these results are doubtful; see the notes after them.", "structure": {"cell": {"a": 6.456, "b": 7.834, "c": 12.825, "alpha": 76.09, "beta": 85.01, "gamma": 68.29}, "sites": [["Na", "2i", 0.2531, 0.8319, 0.2889], ["Zn", "1a", 0, 0, 0], ["U", "2i", 0.2635, 0.3349, 0.3026], ["H", "2i", 0.1547, 0.1967, 0.8302], ["H", "2i", 0.2514, 0.9865, 0.8184], ["H", "2i", 0.3174, 0.054, 0.0986], ["H", "2i", 0.4178, 0.8497, 0.076], ["C", "2i", 0.0251, 0.5907, 0.4786], ["C", "2i", 0.1889, 0.7567, 0.727], ["C", "2i", 0.195, 0.5917, 0.0588], ["C", "2i", 0.2835, 0.5499, 0.7202], ["C", "2i", 0.3065, 0.3887, 0.0416], ["C", "2i", 0.4729, 0.9307, 0.4752], ["O", "2i", 0.0188, 0.1651, 0.2717], ["O", "2i", 0.0428, 0.2857, 0.4679], ["O", "2i", 0.1327, 0.5993, 0.3921], ["O", "2i", 0.1329, 0.7267, 0.9799], ["O", "2i", 0.1467, 0.4703, 0.7237], ["O", "2i", 0.1747, 0.6023, 0.1563], ["O", "2i", 0.2039, 0.0669, 0.8705], ["O", "2i", 0.2836, 0.941, 0.1009], ["O", "2i", 0.3261, 0.2627, 0.1292], ["O", "2i", 0.3284, 0.8319, 0.7316], ["O", "2i", 0.3666, 0.3602, 0.952], ["O", "2i", 0.388, 0.9958, 0.3824], ["O", "2i", 0.485, 0.233, 0.4705], ["O", "2i", 0.4912, 0.4777, 0.712]], "relaxed_in": "r²SCAN+U (U = 1 eV on uranium)", "starting_structure": "a measured one from the Crystallography Open Database"}, "values": {"electron_mass_mₑ": "over 50", "electron_masses_by_direction_mₑ": {"along b": "over 50", "normal to the bc plane": "over 50", "normal to the ab plane": "over 50"}, "electron_density_of_states_mass_mₑ": 21, "effective_density_of_conduction_states_at_300_K_per_cm3": 2.4e+21, "conduction_bottom_at": "Γ", "distance_to_the_next_conduction_band_of_its_spin_eV": 0.1, "hole_mass_mₑ": 18, "hole_masses_by_direction_mₑ": {"along a": 6.1, "at 13° from the normal to the ac plane": "over 50", "normal to the ab plane": "over 50"}, "hole_density_of_states_mass_mₑ": 12, "effective_density_of_valence_states_at_300_K_per_cm3": 1e+21, "valence_top_at": "zone-boundary point k = (0.5, 0, −0.5)", "distance_to_the_next_valence_band_of_its_spin_eV": 0.15}, "ground_state": {"method": "r²SCAN+U", "program": "dft", "energy_above_hull_meV_per_atom": 46, "magnetic_order": "antiferromagnetic", "kind_of_order_is_decided_in_this_method": false}, "notes_on_the_results": {"notes": ["The conduction band comes within 0.02 eV of its bottom at the zone-boundary point k = (0.5, 0, −0.5) too.", "Electrons, whose edge lies at Γ: 230 mₑ along b, 840 normal to the bc plane and over 100000 normal to the ab plane, with a harmonic mean of 550. Their band comes within 0.02 eV of that edge at the zone-boundary point k = (0.5, 0, −0.5), where the gap counts as direct. Their density-of-states mass, with all bands and valleys, is 21.1 mₑ. At the edge's own wavevector, the next band of its spin lies 0.15 eV higher. Among the states within 0.1 eV of the edge, that vertical distance falls to about 0.10 eV.", "Holes, whose edge lies at the zone-boundary point k = (0.5, 0, −0.5): 6.11 mₑ along a, 520 at 13° from the normal to the ac plane and 29000 normal to the ab plane, with a harmonic mean of 18.1. Their density-of-states mass, with all bands and valleys, is 12.0 mₑ. At the edge's own wavevector, the next band of its spin lies 0.19 eV lower. Among the states within 0.1 eV of the edge, that vertical distance falls to about 0.15 eV.", "The gap of these bands, 1.82 eV, is well under HSE06's, 3.33, so their edges may be other states than the real ones, or have other shapes.", "The remaining notes are on the crystal's structure and ground state.", "The magnetic order is undecided, since the lowest states are too close to rank with confidence.", "The gap depends on the order: in r²SCAN+U and on the same k-points, another state, with a net moment of 4.0 μB per formula unit, has a gap that is 0.05 eV narrower.", "The ground state's band edges weren't searched for again with spin–orbit coupling, so its gap with that may be too wide."], "on_the_method": {"known_error": "We have no test on magnets or on bands as narrow as its electrons' and holes', whose masses depend strongly on the functional and the U, and whose real carriers often hop as small polarons."}}, "run_times": {"this_property": ["r²SCAN+U single point with band energies, 4 runs (53 atoms, 90 k-points, spin-polarised): from 7.7 min (bands at 40 k-points) to 15 min (bands at 320 k-points) on 16 vCPUs (AMD EPYC), summing to 47 min.", "BoltzTraP2, band interpolation and Boltzmann transport (53 atoms, 10 bands, 53 irreducible k-points): 3 s on 4 vCPUs (AMD EPYC).", "Together these used 13 vCPU-hours."]}}